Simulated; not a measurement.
{"formula": "Ru5Ir3", "space_group": "Pmm2", "property": "Bader charges", "method": {"name": "r²SCAN, with Bader's analysis of the density", "program": "our DFT code", "known_error": "In our tests on over 100 crystals, our DFT code's and VASP's mean charges of an element differed by 0.01 e in the median, and by about 0.3 e at most, in perchlorates, where our DFT code's match a calculation with all the electrons."}, "notes": ["Sites are numbered by element in the order of the structure's list, and are given only where an element's atoms differ by 0.05 e or more.", "A Bader charge is not an oxidation state: in a salt it's usually smaller, and in an alloy it also counts how the atoms share the space.", "Our own script averages the atoms' charges, and gives any maximum of the density on a bond between two like atoms of a non-metal or metalloid to those atoms.", "Electrons between the atoms, as in an electride, count as an atom's unless the density has a maximum there.", "The values leave out spin–orbit coupling."], "structure": {"cell": {"a": 2.718, "b": 4.298, "c": 9.425}, "sites": [["Ru", "1a", 0, 0, 0], ["Ru", "1a", 0, 0, 0.4924], ["Ru", "1b", 0, 0.5, 0.165], ["Ru", "1c", 0.5, 0, 0.2476], ["Ru", "1d", 0.5, 0.5, 0.41], ["Ir", "1b", 0, 0.5, 0.6605], ["Ir", "1c", 0.5, 0, 0.7458], ["Ir", "1d", 0.5, 0.5, 0.9167]], "relaxed_in": "r²SCAN", "starting_structure": "a calculated one from the Alexandria database"}, "values": {"mean_charges_e": {"Ru": 0.1, "Ir": -0.17}, "charges_of_unlike_sites_e": {"Ru1": 0.19, "Ru2": 0.13, "Ru3": 0.08, "Ru4": 0.03, "Ru5": 0.08, "Ir1": -0.15, "Ir2": -0.14, "Ir3": -0.22}, "mean_basin_volumes_Å3": {"Ru": 13.2, "Ir": 14.6}}, "ground_state": {"method": "r²SCAN", "program": "our DFT code", "energy_above_hull_meV_per_atom": 31, "magnetic_order": "none"}, "run_times": {"this_property": ["Our DFT code, r²SCAN single point with Bader charges (8 atoms, 792 k-points): 41 s on 4 vCPUs (AMD EPYC)."]}}